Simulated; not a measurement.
{"formula": "In3AlSb4", "space_group": "I-42m", "property": "refractive index and optical absorption", "method": {"name": "r²SCAN+rVV10 by independent particles, moved to HSE06's gap, without excitons, local fields, phonons or spin–orbit coupling", "program": "dft", "known_error": "In our tests on 54 crystals with direct gaps over 1.2 eV, it missed the refractive index measured below the gap by 3% on average, while Abbe numbers were about a quarter too high, and absorption near the edge was often only half the measured."}, "notes": ["The remaining notes are on the crystal's structure and ground state.", "Without spin–orbit coupling, a narrow gap in r²SCAN+rVV10 of a compound of Sb, Te, Hg or Tl can be too wide as well as too narrow.", "With spin–orbit coupling a gap in r²SCAN+rVV10 is usually too narrow, so it needn't be nearer the real one than the gap without."], "caution": "Some of these results are doubtful; see the notes after them.", "structure": {"cell": {"a": 6.427, "c": 12.842}, "sites": [["In", "2a", 0, 0, 0], ["In", "4d", 0, 0.5, 0.25], ["Al", "2b", 0, 0, 0.5], ["Sb", "8i", 0.2395, 0.2395, 0.3793]], "relaxed_in": "r²SCAN+rVV10", "starting_structure": "a guess, made by putting other elements into another crystal's structure, and relaxing or resizing it with learned potentials"}, "values": {"refractive_index_at_long_wavelengths": 3.54, "electronic_permittivity": 12.5, "refractive_index_at_589_nm": 5.02, "refractive_index_at_589_nm_by_polarisation": {"across c": 5.04, "along c": 4.97}, "birefringence_at_long_wavelengths": 0.017, "birefringence_at_589_nm": 0.08, "abbe_number": null, "onset_of_direct_absorption_at_1_per_μm_eV": 0.92, "onset_above_band_gap_eV": 0.09, "onset_of_direct_absorption_at_10_per_μm_eV": 1.99, "direct_absorption_at_589_nm_per_μm": 18, "efficiency_of_an_ideal_solar_cell_0.5_μm_thick_by_direct_absorption_percent": 24.7}, "ground_state": {"method": "r²SCAN+rVV10", "program": "dft", "energy_above_hull_meV_per_atom": 1, "magnetic_order": "none"}, "notes_on_the_results": {"notes": ["Every transition is moved up by 0.25 eV, which makes the least direct gap 0.83 eV, as in HSE06. That is also its band gap.", "The transition across r²SCAN+rVV10's least direct gap, at Γ, is allowed: its Kane energy 2|p|²/m is 11 eV, as a mean over polarisations (16 across c and 0.00 along c). That is summed over the 2 transitions within about 0.03 eV of the lowest. Another strong transition lies only 0.04 eV higher, and isn't counted.", "The polarisations' onsets lie close together: their spread, from where one reaches 1 per μm to where all do, is 0.04 eV.", "Up to 8 eV, the mean ε₂, smoothed, has peaks of 15 at 2.3 eV and 26 at 3.9 eV.", "Light of 589 nm lies above the direct gap, so the index there is the real part of a complex one, which we haven't tested and which can change fast with the wavelength. The mean index doesn't rise from 656 nm to 486, where it is 4.38 and 3.91, so it has no Abbe number.", "Sunlight (AM1.5G) offers 52.8 mA/cm² above the band gap of 0.83 eV, of which a film 500 nm thick on a mirror, with no reflection at its front, absorbs 49.1. With only the radiative loss of a perfect absorber with that gap, a film's efficiency would be 24.7%.", "Spin–orbit coupling, which is left out, narrows the least direct gap by 0.24 eV, and may move the onsets by as much.", "The onsets share the error of HSE06's gap. In our tests on 27 semiconductors to which it gave under 1 eV, HSE06 missed the measured gap by 0.2 eV on average."]}, "run_times": {"this_property": ["HSE06 single point with band energies (8 atoms, 75 k-points, bands at 1 k-point): 48 s on 16 vCPUs (AMD EPYC).", "r²SCAN+rVV10 single point with independent-particle optics, 2 runs (8 atoms, 147 k-points): 29 s (1 k-point for the optics, 14 empty bands) and 2.9 min (47 empty bands) on 4 vCPUs (AMD EPYC).", "Together these used 26 vCPU-minutes."]}}